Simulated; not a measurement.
{"material": "amorphous SiO₂/largely crystalline HfO₂ with an oxide layer of 75% P and 25% Ta", "family": "dipole layers between amorphous silica and largely crystalline hafnia", "design": {"dopant": "Ta", "codopant": "P", "share": 75}, "added_cations_1e14_per_cm2": {"P": 5.44, "Ta": 1.81}, "method": "Learned potentials made this structure. NEP89 quenched the two films, and PET-MAD relaxed them, and then, with every mass set to 25 u, melted the middle of the stack at 5000 K, held it at 3200 K for 4.5 ps, cooled it to 1400 K in 9 ps and then to 100 K, and relaxed it. r²SCAN at 500 eV (PAW, Γ point, dipole correction) then relaxed it for up to 12 steps, towards 0.12 eV/Å. Atoms tagged 0 stayed where the potentials put them, and those tagged 2 moved as one body. The undoped stacks' and crystalline oxides' values were calculated beforehand in the DFT code, with the same PAW files. A threshold shift is the vacuum step of a blank, which is the same stack with a layer of HfO₂, less this stack's. In trials with P alone, no chain of bonds joined the silica to the hafnia in 3 of 16 cells. The shift of such a cell is that of two separate faces with the oxide between them, and not of a bonded gate stack.", "check_against_measurements": "This method missed its check: for six elements, differences between mean shifts were 0.32 V off, where 0.25 was allowed and predicting no change gives 0.44. That supports a large change's direction, and not its size. The other quantities are unchecked.", "limits": "There is no silicon channel, gate metal or fixed charge, and the layer was put at the interface by hand. The potentials have no explicit long-range electrostatics. PET-MAD's energies favour large dipoles more than r²SCAN's do, so it probably exaggerates differences between layers. The slab's free faces can set its gap. The melt's height is fixed by an assumed volume for each oxide, which the added thickness mostly repeats.", "note": "This is one small glass. Its step scatters from glass to glass by 0.6 to 1.2 V, depending on the layer, so only the mean of many is a prediction. A state's shares are as the DFT code divides it among the atoms, and another division would give other shares.", "zero_of_the_shifts": "The blank only adds HfO₂ to HfO₂, which should shift nothing, yet its vacuum step lies 0.26 ± 0.05 V from that of the stack with no layer, for an unknown cause. So the zero of these shifts is unsure by about that much, and those from the blank were mostly more negative than the measured ones.", "r2SCAN": {"vacuum_step_hafnia_less_silica_eV": 0.445, "slab_gap_eV": 3.288, "highest_filled_state_shares": {"Si": 0.0, "O": 0.94, "Hf": 0.0, "P": 0.04, "Ta": 0.01}, "lowest_empty_state_shares": {"Si": 0.31, "O": 0.68, "Hf": 0.0, "P": 0.0, "Ta": 0.0}, "threshold_shift_V": -2.072, "largest_force_left_eV_per_angstrom": 0.104, "dopants": {"P": {"effective_coordination_number": 3.84, "oxygen_bond_angstrom": 1.536, "share_of_its_oxygens_on_Si": 0.29, "share_of_its_oxygens_on_Hf": 0.19}, "Ta": {"effective_coordination_number": 4.18, "oxygen_bond_angstrom": 1.891, "share_of_its_oxygens_on_Si": 0.0, "share_of_its_oxygens_on_Hf": 0.5}}, "Si_O_Si_bridges": 45, "oxygens_on_one_Si": 6, "O_O_bonds": 0}, "structure_from_the_learned_potentials": {"cell_angstrom": [10.5, 10.5, 30.0], "elements": "Si Si O O Si O O Si O Si Si Si O O O O Si Si O O O O Si O O O O O Si O Si O O O O O Si O Si O Si O O O O O O O O O Si O Si Si Si Si O Si O O O O O Si Si O O O O O O Si O O O O O O Hf O O O O O Hf O O Hf O Hf O O Hf O O O Hf Hf O Hf Hf O O Hf O O O O Hf Hf O Hf Hf Hf O O O O Hf O O O O O O O Hf O Hf Hf O O Hf O O O O Hf Hf Hf O Hf O O O O P Ta O O O P O O O O P O P O O O O O O O O O Ta P P O", "tags": "1001111011100101110100101010010110101001110001111110100011100001001110101122122121122222211111211212222112122221212111122211111121222121212111221111111111111111111111111111", "positions_angstrom": [[6.997, 4.074, 12.3], [10.06, 7.42, 6.154], [2.42, 7.739, 7.292], [3.79, 7.684, 9.41], [9.18, 0.944, 11.576], [0.582, 3.487, 9.249], [6.05, 6.192, 9.556], [6.4, 3.985, 6.7], [5.627, 10.312, 10.453], [2.488, 1.628, 11.721], [7.004, 1.386, 13.511], [7.18, 6.887, 5.847], [9.618, 8.591, 7.206], [4.044, 1.313, 11.935], [2.889, 2.609, 8.216], [0.643, 9.382, 9.355], [0.548, 3.47, 10.861], [7.227, 5.05, 9.372], [6.654, 5.325, 5.758], [0.04, 4.924, 11.338], [2.307, 5.9, 5.496], [6.117, 7.909, 5.117], [4.47, 6.299, 10.02], [0.992, 3.598, 6.69], [4.096, 4.698, 9.765], [8.722, 7.001, 5.288], [10.242, 7.478, 10.578], [6.251, 1.048, 8.264], [8.091, 9.01, 7.57], [7.016, 4.049, 10.689], [3.432, 8.661, 8.142], [2.021, 0.762, 10.442], [1.673, 1.166, 13.057], [0.709, 1.144, 8.138], [8.688, 6.624, 12.266], [4.889, 4.062, 7.27], [9.543, 6.124, 10.945], [2.571, 5.163, 7.971], [4.986, 8.916, 5.742], [1.828, 8.522, 11.549], [1.556, 0.134, 9.033], [9.998, 10.026, 11.583], [0.806, 8.001, 5.25], [0.138, 6.085, 6.915], [6.625, 2.439, 6.119], [6.108, 0.148, 13.041], [7.961, 1.049, 10.489], [6.36, 2.731, 12.853], [10.1, 2.242, 11.321], [8.647, 5.735, 9.673], [3.187, 7.888, 12.16], [2.778, 10.134, 8.135], [0.414, 8.881, 10.859], [1.266, 2.675, 8.025], [3.678, 4.028, 8.336], [6.469, 0.862, 6.639], [3.978, 6.598, 11.554], [4.971, 10.475, 11.92], [7.064, 3.3, 16.84], [7.447, 4.266, 7.899], [7.717, 10.283, 6.583], [4.834, 8.659, 7.348], [3.55, 8.438, 5.055], [6.892, 0.255, 9.554], [1.484, 5.181, 6.745], [7.299, 7.582, 7.333], [2.039, 3.155, 11.449], [7.75, 9.464, 9.073], [8.524, 1.138, 13.046], [5.354, 0.035, 5.714], [4.19, 9.134, 12.29], [2.321, 7.546, 5.677], [2.501, 7.922, 21.3], [7.648, 2.645, 19.292], [3.613, 4.314, 24.894], [6.058, 7.809, 24.941], [7.961, 0.796, 21.197], [6.378, 6.057, 23.129], [7.495, 0.809, 23.409], [5.317, 9.679, 19.136], [3.657, 6.054, 22.933], [3.005, 1.204, 15.286], [4.994, 7.597, 20.531], [8.912, 9.556, 22.932], [7.496, 4.308, 23.415], [8.866, 7.809, 24.89], [3.612, 0.81, 24.884], [2.246, 7.806, 23.411], [6.053, 0.804, 24.934], [1.151, 4.0, 19.655], [5.117, 0.792, 21.074], [3.245, 7.051, 18.743], [8.954, 9.329, 20.823], [2.204, 5.626, 16.441], [8.86, 0.811, 24.886], [6.525, 5.553, 12.969], [1.25, 7.959, 19.563], [10.16, 6.056, 24.518], [0.26, 9.815, 20.202], [2.247, 4.308, 23.415], [4.911, 9.555, 24.513], [6.377, 2.559, 23.127], [1.132, 9.557, 23.131], [6.121, 4.099, 18.69], [2.504, 4.137, 21.312], [6.057, 4.304, 24.945], [9.911, 7.471, 20.356], [8.905, 2.562, 22.933], [4.909, 6.055, 24.521], [2.243, 0.809, 23.414], [3.656, 2.565, 22.934], [8.489, 6.021, 20.754], [7.498, 7.806, 23.415], [3.934, 2.533, 20.736], [1.128, 6.056, 23.124], [2.966, 8.087, 15.971], [5.183, 2.338, 19.079], [7.608, 7.82, 21.311], [8.846, 2.745, 20.822], [8.864, 4.314, 24.891], [3.66, 9.554, 22.928], [1.126, 2.557, 23.124], [2.554, 0.82, 21.241], [4.803, 4.526, 20.277], [1.614, 5.935, 19.886], [7.58, 4.287, 21.396], [1.473, 0.762, 19.444], [7.797, 9.565, 19.256], [10.159, 9.556, 24.52], [3.574, 6.096, 20.744], [0.808, 7.805, 24.941], [0.802, 0.809, 24.942], [4.908, 2.557, 24.52], [2.561, 2.492, 19.25], [0.807, 4.305, 24.941], [7.096, 5.918, 19.266], [3.616, 7.808, 24.883], [4.019, 9.492, 20.722], [10.158, 2.558, 24.518], [6.465, 7.979, 18.848], [2.614, 9.587, 19.239], [6.519, 0.798, 19.525], [6.382, 9.556, 23.121], [8.906, 6.059, 22.932], [4.795, 4.993, 17.45], [0.598, 7.69, 14.938], [10.085, 0.54, 16.367], [3.843, 6.574, 17.113], [8.452, 4.33, 13.142], [0.416, 8.094, 17.738], [10.17, 5.78, 16.636], [1.887, 0.69, 14.525], [9.821, 4.548, 20.304], [0.469, 0.637, 17.57], [8.275, 6.523, 14.736], [9.454, 9.706, 16.067], [8.041, 5.848, 13.454], [0.708, 4.032, 15.117], [2.021, 8.133, 14.802], [2.73, 7.367, 13.643], [6.929, 1.527, 15.096], [9.018, 1.709, 16.411], [0.873, 3.95, 17.683], [0.136, 2.154, 20.164], [6.883, 0.807, 17.422], [5.409, 7.619, 17.208], [1.938, 9.621, 14.266], [0.425, 0.956, 15.083], [9.635, 7.603, 16.522], [7.412, 1.874, 16.528], [0.883, 4.777, 16.369], [8.128, 7.643, 17.504]]}, "structure_after_r2SCAN": {"cell_angstrom": [10.5, 10.5, 30.0], "elements": "Si Si O O Si O O Si O Si Si Si O O O O Si Si O O O O Si O O O O O Si O Si O O O O O Si O Si O Si O O O O O O O O O Si O Si Si Si Si O Si O O O O O Si Si O O O O O O Si O O O O O O Hf O O O O O Hf O O Hf O Hf O O Hf O O O Hf Hf O Hf Hf O O Hf O O O O Hf Hf O Hf Hf Hf O O O O Hf O O O O O O O Hf O Hf Hf O O Hf O O O O Hf Hf Hf O Hf O O O O P Ta O O O P O O O O P O P O O O O O O O O O Ta P P O", "tags": "1001111011100101110100101010010110101001110001111110100011100001001110101122122121122222211111211212222112122221212111122211111121222121212111221111111111111111111111111111", "positions_angstrom": [[6.927, 3.87, 12.282], [10.06, 7.42, 6.154], [2.42, 7.739, 7.292], [3.813, 7.652, 9.382], [9.121, 0.867, 11.564], [0.656, 3.455, 9.31], [6.057, 6.132, 9.592], [6.4, 3.985, 6.7], [5.496, 10.266, 10.38], [2.375, 1.428, 11.866], [6.971, 1.16, 13.52], [7.18, 6.887, 5.847], [9.618, 8.591, 7.206], [3.949, 1.156, 12.036], [2.889, 2.609, 8.216], [0.673, 9.299, 9.326], [0.539, 3.38, 10.929], [7.192, 4.945, 9.417], [6.654, 5.325, 5.758], [0.087, 4.869, 11.384], [2.307, 5.9, 5.496], [6.117, 7.909, 5.117], [4.465, 6.269, 10.021], [0.992, 3.598, 6.69], [4.089, 4.667, 9.761], [8.722, 7.001, 5.288], [10.13, 7.414, 10.531], [6.251, 1.048, 8.264], [8.091, 9.01, 7.57], [6.891, 3.879, 10.662], [3.432, 8.661, 8.142], [1.965, 0.685, 10.475], [1.558, 0.767, 13.116], [0.709, 1.144, 8.138], [8.645, 6.499, 12.286], [4.889, 4.062, 7.27], [9.54, 6.027, 10.984], [2.571, 5.163, 7.971], [4.986, 8.916, 5.742], [1.731, 8.386, 11.574], [1.535, 0.104, 9.041], [9.934, 9.954, 11.493], [0.806, 8.001, 5.25], [0.138, 6.085, 6.915], [6.625, 2.439, 6.119], [6.116, -0.052, 12.915], [7.862, 0.988, 10.521], [6.331, 2.543, 12.91], [10.004, 2.181, 11.264], [8.636, 5.54, 9.757], [3.099, 7.758, 12.188], [2.778, 10.134, 8.135], [0.362, 8.792, 10.823], [1.266, 2.675, 8.025], [3.678, 4.028, 8.336], [6.469, 0.862, 6.639], [3.909, 6.508, 11.526], [4.894, 10.341, 11.891], [6.931, 2.682, 16.949], [7.447, 4.266, 7.899], [7.717, 10.283, 6.583], [4.834, 8.659, 7.348], [3.55, 8.438, 5.055], [6.816, 0.211, 9.563], [1.484, 5.181, 6.745], [7.299, 7.582, 7.333], [1.946, 2.973, 11.642], [7.706, 9.444, 9.064], [8.502, 1.007, 13.047], [5.354, 0.035, 5.714], [4.115, 8.998, 12.243], [2.321, 7.546, 5.677], [2.301, 7.147, 21.309], [7.445, 1.849, 19.32], [3.395, 3.519, 24.905], [5.84, 7.014, 24.953], [7.742, 0.008, 21.206], [6.16, 5.262, 23.141], [7.277, 0.014, 23.421], [5.13, 8.885, 19.152], [3.439, 5.258, 22.944], [2.655, 1.123, 15.442], [4.772, 6.805, 20.53], [8.694, 8.761, 22.944], [7.277, 3.513, 23.427], [8.648, 7.014, 24.902], [3.394, 0.014, 24.896], [2.028, 7.011, 23.422], [5.835, 0.009, 24.946], [0.943, 3.246, 19.61], [4.901, 0.005, 21.077], [3.018, 6.245, 18.724], [8.738, 8.559, 20.832], [2.132, 4.931, 16.195], [8.641, 0.016, 24.897], [6.467, 5.363, 12.925], [1.045, 7.182, 19.591], [9.942, 5.261, 24.53], [0.051, 9.041, 20.22], [2.028, 3.513, 23.427], [4.693, 8.759, 24.524], [6.159, 1.764, 23.138], [0.914, 8.762, 23.143], [5.93, 3.35, 18.803], [2.261, 3.336, 21.31], [5.839, 3.509, 24.956], [9.698, 6.702, 20.361], [8.687, 1.767, 22.944], [4.69, 5.26, 24.532], [2.025, 0.014, 23.425], [3.438, 1.77, 22.946], [8.307, 5.237, 20.783], [7.28, 7.011, 23.426], [3.7, 1.755, 20.753], [0.909, 5.261, 23.135], [2.883, 7.487, 16.054], [4.974, 1.583, 19.121], [7.391, 7.045, 21.298], [8.65, 1.957, 20.837], [8.646, 3.519, 24.902], [3.441, 8.759, 22.94], [0.908, 1.762, 23.135], [2.332, 0.048, 21.251], [4.594, 3.744, 20.363], [1.398, 5.168, 19.943], [7.373, 3.499, 21.394], [1.272, -0.017, 19.476], [7.616, 8.817, 19.239], [9.94, 8.761, 24.532], [3.354, 5.313, 20.773], [0.59, 7.009, 24.952], [0.584, 0.014, 24.954], [4.69, 1.762, 24.531], [2.346, 1.722, 19.237], [0.588, 3.51, 24.952], [6.907, 5.163, 19.297], [3.397, 7.012, 24.895], [3.818, 8.7, 20.734], [9.939, 1.762, 24.529], [6.307, 7.203, 18.889], [2.42, 8.809, 19.257], [6.297, 0.025, 19.531], [6.164, 8.76, 23.133], [8.687, 5.264, 22.944], [4.593, 4.226, 17.544], [0.542, 7.467, 14.93], [9.896, -0.114, 16.393], [3.694, 5.808, 17.119], [8.413, 4.162, 13.04], [0.275, 7.372, 17.739], [10.118, 5.195, 16.301], [1.72, 0.364, 14.642], [9.61, 3.761, 20.281], [0.352, -0.07, 17.538], [8.172, 6.267, 14.72], [9.184, 9.085, 16.135], [7.973, 5.654, 13.407], [0.588, 3.234, 15.071], [1.999, 7.796, 14.889], [2.684, 7.143, 13.63], [6.843, 1.073, 15.095], [8.864, 1.076, 16.518], [0.726, 3.455, 17.631], [-0.081, 1.39, 20.11], [6.658, 0.145, 17.371], [5.275, 6.823, 17.238], [2.165, 9.338, 14.499], [0.188, 0.26, 15.055], [9.494, 6.997, 16.49], [7.253, 1.265, 16.592], [0.787, 4.12, 16.226], [8.033, 6.875, 17.523]]}, "run_times": ["melt and quench of 2 cells with the learned potential PET-MAD, 64 runs (172 atoms): 2,113 to 5,304 s each on 4 vCPUs (AMD EPYC, Intel Xeon).", "r²SCAN relaxation, 128 runs (172 atoms): 117 to 1,075 s each on 16 vCPUs (AMD EPYC, Intel Xeon).", "HSE06 single point, 4 runs (172 atoms): 440 to 732 s each on 16 vCPUs (AMD EPYC, Intel Xeon)."]}